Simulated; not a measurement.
{"formula": "ZnMnS2", "space_group": "P3m1", "property": "refractive index and optical absorption", "method": {"name": "r²SCAN by independent particles, moved to HSE06's gap, without excitons, local fields, phonons or spin–orbit coupling", "program": "dft", "known_error": "We have no test on magnets, and in our tests on 54 other crystals with direct gaps over 1.2 eV, it missed the refractive index measured below the gap by 3% on average."}, "notes": ["In a magnet one shift for all transitions is crude, and those within an ion's own shell, which colour many such crystals, are missing. Its magnetic order, with its orbitals, has less symmetry than the given structure, and so adds to any difference between polarisations. Domains, or warmth, would average that part out.", "The onsets share the error of HSE06's gap. In our tests on eight chalcogenides of divalent manganese, HSE06 missed the measured gap by 0.3 eV on average, and was about 1 eV too narrow in the one oxide.", "The remaining notes are on the crystal's structure and ground state.", "r²SCAN can choose the wrong magnetic order, or give one to a crystal that really has none."], "caution": "Some of these results are doubtful; see the notes after them.", "structure": {"cell": {"a": 3.851, "c": 6.393}, "sites": [["Zn", "1a", 0, 0, 0], ["Mn", "1b", "1/3", "2/3", 0.4988], ["S", "1a", 0, 0, 0.6338], ["S", "1b", "1/3", "2/3", 0.1204]], "relaxed_in": "r²SCAN", "starting_structure": "a calculated one from the Materials Project"}, "values": {"refractive_index_at_long_wavelengths": 2.31, "electronic_permittivity": 5.33, "refractive_index_at_589_nm": 2.42, "refractive_index_at_589_nm_by_polarisation": {"across c": 2.43, "along c": 2.41}, "birefringence_at_long_wavelengths": 0.031, "birefringence_at_589_nm": 0.046, "abbe_number": 15, "onset_of_direct_absorption_at_1_per_μm_eV": 3.43, "onset_above_band_gap_eV": 0.14, "onset_of_direct_absorption_at_10_per_μm_eV": 3.77, "direct_absorption_at_589_nm_per_μm": 0, "efficiency_of_an_ideal_solar_cell_0.5_μm_thick_by_direct_absorption_percent": 1.6}, "ground_state": {"method": "r²SCAN", "program": "dft", "energy_above_hull_meV_per_atom": 17, "magnetic_order": "antiferromagnetic"}, "notes_on_the_results": {"notes": ["Every transition is moved up by 0.85 eV, which makes the least direct gap 3.32 eV, as in HSE06. The band gap in HSE06 is 3.29 eV, and without phonons nothing is absorbed between the two.", "The transition across r²SCAN's least direct gap is weak: its Kane energy 2|p|²/m is 0.75 eV, as a mean over polarisations (1.1 across c and 0.00 along c). The first transition at that point whose mean Kane energy is 1 eV or more lies 0.14 eV higher.", "The polarisations' onsets lie close together: their spread, from where one reaches 1 per μm to where all do, is 0.07 eV.", "Up to 10 eV, the mean ε₂, smoothed, has a peak of 7.8 at 6.7 eV.", "The order of its spins splits polarisations that the given structure makes alike, so the spread of the onsets is unsure, and the birefringence may owe something to that order.", "The remaining notes are on the crystal's structure and ground state.", "A non-collinear magnetic order, of which none was calculated, is likely to be lower.", "In its magnetic order, a distortion strains the crystal by up to 0.2% and shifts atoms by up to 0.02 Å, which is averaged out in the structure that is given.", "Without a U, the gap in r²SCAN of a compound with moments on an open d shell can be several times too narrow."]}, "run_times": {"this_property": ["HSE06 single point with band energies (16 atoms, 24 k-points, bands at 6 k-points, spin-polarised): 88 s on 16 vCPUs (AMD EPYC).", "r²SCAN single point with independent-particle optics, 2 runs (16 atoms, 144 k-points, spin-polarised): 42 s (1 k-point for the optics, 47 empty bands) and 15 min (83 empty bands) on 16 vCPUs (AMD EPYC).", "Together these used 4.5 vCPU-hours."]}}